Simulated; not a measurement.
{"series": "H, at the dangling bond that H160 leaves in a stack of Si₃N₄ on the polar faces of Al₀.₂₅Ga₀.₇₅N, and in stacks of the same bonding, by the channel's share of Al", "what_changes": "the channel's share of Al", "about": "These values are gathered from the members' own records, and the series may have further members that aren't given here. A pair of members is compared in the methods that have both. The methods disagree on it if two put it in opposite orders, each by more than any stated margin, and it's otherwise too close to tell if one is within that margin. Signs are counted likewise. A percentage is null where the mean size is within the margin. Agreement between methods doesn't show that they're right.", "quantities": [{"quantity": "the binding energy against the free atoms or radicals, in eV, with the Fermi level at mid-gap in the material that each member names", "methods_and_checks": [{"for": ["0%: a dangling bond on Ga, backed by three N, with GaN"], "about": "Plane-wave PAW DFT, with waves that fade out about a cutoff of 510 eV and end at 561, the one k-point (¼, ¼, ¼) and 0.01 eV of Gaussian smearing. The meta-GGA r²SCAN and the screened hybrid HSE06 each relaxed all the atoms, at a fixed lattice. The learned potential PET-MAD proposed the forms. Each defect is in its lowest held charge, and a group such as OH is whole unless a note says otherwise. A layer's band edges are calculated apart, in the same functional on a k-mesh, and lined up by the potential at its inner atoms. They are the bulk material's, and lack a thin layer's confinement, though a monolayer's are those of the lone sheet. A crystal's have r²SCAN's shift from spin–orbit coupling, which nothing else has, and a glass's lie in the tails of its bands. Against 10 measured activation energies of H₂'s reaction with dangling bonds and of the H's loss, with zero-point terms, HSE06 was 0.35 eV off on average (16% of their size). That missed our marks, but beat predicting no change between like cases. The others' mean misses were: HISS 0.36 eV (17%), r²SCAN 0.39 eV (18%). At the Si and Ge of a channel, its barriers counted from H₂ in the gas were on average 0.33 eV too low (21%), and its energies to free an H atom 0.48 eV too high (18%). Some of the measured barriers count from H₂ dissolved in the oxide, which could move that first error by 0.1 eV (6%) either way. Those are all in Si, SiGe, SiC or SiO₂, and no other material's, passivant's or step's energy was checked. r²SCAN's anharmonic X–H stretches were on average 2.6% from 12 measured ones, some of them on free surfaces. That failed our check, as it did no better between like cases than predicting no change. Against 10 measured levels of dangling bonds at Si and SiC under SiO₂, HSE06 was 0.58 eV off on average (28% of the gap). That failed our check, as it did no better between like cases than predicting no change. On Si its +1/0 levels were on average 0.31 eV too low (28%), and its 0/−1 levels 0.13 eV too high (12%). On SiC those of a C adatom over a second-layer C, which may not be the measured centre, were 2.01 eV too high (62%). On the hollow site, which was tried afterwards, its +1/0 level was 0.43 eV too low (13%), and its 0/−1 level 0.92 eV too high (28%). Against 46 measured levels of main-group defects in bulk crystals, placed in the middle of such stacks' channels, HSE06 gave a value for 43, and was 0.13 eV off on average (7% of the gap). That missed our marks, but beat predicting no change between like cases. Against 24 measured levels of transition metals placed likewise, HSE06 was 0.18 eV off on average (13% of the gap). That passed our check. Against 9 measured levels in insulators, which are less surely assigned, HSE06 gave a value for 7, and was 0.54 eV off on average (8% of the insulator's calculated gap), mostly too low. That missed our marks, but beat predicting no change between like cases. Against 36 measured valence offsets at insulators, HSE06 was 0.73 eV off on average (36% of their size), mostly too low. That missed our marks, but beat predicting no change between like cases. HSE06's isotropic hyperfine couplings were a median of 22% from 9 measured ones. That missed our marks, but beat predicting no change between like cases. For Si₃N₄ on the polar faces of GaN, the HSE06 barrier for holes from amorphous Si₃N₄ into GaN, at its (0001) face, is 0.10 eV (23%) over the median of 4 laboratories' measurements, which span 1.6 eV. For Si₃N₄ on the polar faces of GaN, the HSE06 barrier for holes from GaN into amorphous Si₃N₄, at its (000-1) face, is 0.51 eV (11% of the latter layer's calculated gap) under the median of 2 laboratories' measurements. At the nitride's K centre (a dangling bond on Si with three N behind it), HSE06 had the neutral's spin on that Si, as measured, at 6 of 6 sites, and the measured negative U at 2 of 6 sites (with no value at 1). The mean of its two levels was 1.22 eV too low (27% of the gap). This is no independent check. "}, {"for": ["25%: a dangling bond on Ga, backed by three N, with Al₀.₂₅Ga₀.₇₅N"], "about": "Plane-wave PAW DFT, with waves that fade out about a cutoff of 510 eV and end at 561, the one k-point (¼, ¼, ¼) and 0.01 eV of Gaussian smearing. The meta-GGA r²SCAN and the screened hybrid HSE06 each relaxed all the atoms, at a fixed lattice. The learned potential PET-MAD proposed the forms. Each defect is in its lowest held charge, and a group such as OH is whole unless a note says otherwise. A layer's band edges are calculated apart, in the same functional on a k-mesh, and lined up by the potential at its inner atoms. They are the bulk material's, and lack a thin layer's confinement, though a monolayer's are those of the lone sheet. A crystal's have r²SCAN's shift from spin–orbit coupling, which nothing else has, and a glass's lie in the tails of its bands. Against 10 measured activation energies of H₂'s reaction with dangling bonds and of the H's loss, with zero-point terms, HSE06 was 0.35 eV off on average (16% of their size). That missed our marks, but beat predicting no change between like cases. The others' mean misses were: HISS 0.36 eV (17%), r²SCAN 0.39 eV (18%). At the Si and Ge of a channel, its barriers counted from H₂ in the gas were on average 0.33 eV too low (21%), and its energies to free an H atom 0.48 eV too high (18%). Some of the measured barriers count from H₂ dissolved in the oxide, which could move that first error by 0.1 eV (6%) either way. Those are all in Si, SiGe, SiC or SiO₂, and no other material's, passivant's or step's energy was checked. r²SCAN's anharmonic X–H stretches were on average 2.6% from 12 measured ones, some of them on free surfaces. That failed our check, as it did no better between like cases than predicting no change. Against 10 measured levels of dangling bonds at Si and SiC under SiO₂, HSE06 was 0.58 eV off on average (28% of the gap). That failed our check, as it did no better between like cases than predicting no change. On Si its +1/0 levels were on average 0.31 eV too low (28%), and its 0/−1 levels 0.13 eV too high (12%). On SiC those of a C adatom over a second-layer C, which may not be the measured centre, were 2.01 eV too high (62%). On the hollow site, which was tried afterwards, its +1/0 level was 0.43 eV too low (13%), and its 0/−1 level 0.92 eV too high (28%). Against 46 measured levels of main-group defects in bulk crystals, placed in the middle of such stacks' channels, HSE06 gave a value for 43, and was 0.13 eV off on average (7% of the gap). That missed our marks, but beat predicting no change between like cases. Against 24 measured levels of transition metals placed likewise, HSE06 was 0.18 eV off on average (13% of the gap). That passed our check. Against 9 measured levels in insulators, which are less surely assigned, HSE06 gave a value for 7, and was 0.54 eV off on average (8% of the insulator's calculated gap), mostly too low. That missed our marks, but beat predicting no change between like cases. Against 36 measured valence offsets at insulators, HSE06 was 0.73 eV off on average (36% of their size), mostly too low. That missed our marks, but beat predicting no change between like cases. HSE06's isotropic hyperfine couplings were a median of 22% from 9 measured ones. That missed our marks, but beat predicting no change between like cases. For Si₃N₄ on the polar faces of Al₀.₂₅Ga₀.₇₅N, the HSE06 barrier for holes from Al₀.₂₅Ga₀.₇₅N into amorphous Si₃N₄, at its (0001) face, is 0.83 eV (19% of the latter layer's calculated gap) under one laboratory's measurement. For Si₃N₄ on the polar faces of Al₀.₂₅Ga₀.₇₅N, the HSE06 barrier for electrons from Al₀.₂₅Ga₀.₇₅N into amorphous Si₃N₄, at its (0001) face, is 0.70 eV (94%) over one laboratory's measurement. At the nitride's K centre (a dangling bond on Si with three N behind it), HSE06 had the neutral's spin on that Si, as measured, at 6 of 6 sites, and the measured negative U at 2 of 6 sites (with no value at 1). The mean of its two levels was 1.22 eV too low (27% of the gap). This is no independent check. "}], "members": [{"member": "0%: a dangling bond on Ga, backed by three N, with GaN", "note": "At mid-gap HSE06 has the charge +1 when bare, and 0 with the passivant. At the valence edge the capped site is only metastable, as HSE06 puts it 2.88 eV over the bare defect and a separate proton. The energies given are the capped site's, and no form with the H as a proton beside the bare defect is counted. Bare: In HSE06's charge −1 every held start rebonded, so that the defect left the site at which it was made, or spread into the glass. A level to a charge that stayed includes that rearrangement, which needn't be undone when the carrier returns.", "HSE06": 2.44, "HISS": 2.48, "r²SCAN": 2.75}, {"member": "25%: a dangling bond on Ga, backed by three N, with Al₀.₂₅Ga₀.₇₅N", "note": "At mid-gap HSE06 has the charge +1 when bare, and 0 with the passivant. At the valence edge the capped site is only metastable, as HSE06 puts it 3.43 eV over the bare defect and a separate proton. The energies given are the capped site's, and no form with the H as a proton beside the bare defect is counted. Bare: In HSE06's charge −1 every held start rebonded, so that the defect left the site at which it was made, or spread into the glass. A level to a charge that stayed includes that rearrangement, which needn't be undone when the carrier returns.", "HSE06": 2.46, "HISS": 2.5, "r²SCAN": 2.8}], "agreement": {"margin": 0.05, "all methods": {"on_each_member's_sign": {"agree": 2, "disagree": 0}, "on_each_pair's_order": {"agree": 0, "disagree": 0, "too_close_to_tell": 1}}, "HISS against HSE06": {"on_each_member's_sign": {"agree": 2, "disagree": 0}, "on_each_pair's_order": {"agree": 0, "disagree": 0, "too_close_to_tell": 1}, "mean_difference": 0.04, "mean_absolute_difference_as_percent_of_the_mean_size": 1.6, "mean_absolute_difference_in_changes_between_members_as_percent_of_their_mean_size": null}, "r²SCAN against HSE06": {"on_each_member's_sign": {"agree": 2, "disagree": 0}, "on_each_pair's_order": {"agree": 0, "disagree": 0, "too_close_to_tell": 1}, "mean_difference": 0.325, "mean_absolute_difference_as_percent_of_the_mean_size": 13.3, "mean_absolute_difference_in_changes_between_members_as_percent_of_their_mean_size": null}}}, {"quantity": "the energy that passivation takes up, in eV, with atoms exchanged with their elements and the Fermi level at mid-gap in the material that each member names", "methods_and_checks": [{"for": ["0%: a dangling bond on Ga, backed by three N, with GaN"], "about": "Plane-wave PAW DFT, with waves that fade out about a cutoff of 510 eV and end at 561, the one k-point (¼, ¼, ¼) and 0.01 eV of Gaussian smearing. The meta-GGA r²SCAN and the screened hybrid HSE06 each relaxed all the atoms, at a fixed lattice. The learned potential PET-MAD proposed the forms. Each defect is in its lowest held charge, and a group such as OH is whole unless a note says otherwise. A layer's band edges are calculated apart, in the same functional on a k-mesh, and lined up by the potential at its inner atoms. They are the bulk material's, and lack a thin layer's confinement, though a monolayer's are those of the lone sheet. A crystal's have r²SCAN's shift from spin–orbit coupling, which nothing else has, and a glass's lie in the tails of its bands. Against 10 measured activation energies of H₂'s reaction with dangling bonds and of the H's loss, with zero-point terms, HSE06 was 0.35 eV off on average (16% of their size). That missed our marks, but beat predicting no change between like cases. The others' mean misses were: HISS 0.36 eV (17%), r²SCAN 0.39 eV (18%). At the Si and Ge of a channel, its barriers counted from H₂ in the gas were on average 0.33 eV too low (21%), and its energies to free an H atom 0.48 eV too high (18%). Some of the measured barriers count from H₂ dissolved in the oxide, which could move that first error by 0.1 eV (6%) either way. Those are all in Si, SiGe, SiC or SiO₂, and no other material's, passivant's or step's energy was checked. r²SCAN's anharmonic X–H stretches were on average 2.6% from 12 measured ones, some of them on free surfaces. That failed our check, as it did no better between like cases than predicting no change. Against 10 measured levels of dangling bonds at Si and SiC under SiO₂, HSE06 was 0.58 eV off on average (28% of the gap). That failed our check, as it did no better between like cases than predicting no change. On Si its +1/0 levels were on average 0.31 eV too low (28%), and its 0/−1 levels 0.13 eV too high (12%). On SiC those of a C adatom over a second-layer C, which may not be the measured centre, were 2.01 eV too high (62%). On the hollow site, which was tried afterwards, its +1/0 level was 0.43 eV too low (13%), and its 0/−1 level 0.92 eV too high (28%). Against 46 measured levels of main-group defects in bulk crystals, placed in the middle of such stacks' channels, HSE06 gave a value for 43, and was 0.13 eV off on average (7% of the gap). That missed our marks, but beat predicting no change between like cases. Against 24 measured levels of transition metals placed likewise, HSE06 was 0.18 eV off on average (13% of the gap). That passed our check. Against 9 measured levels in insulators, which are less surely assigned, HSE06 gave a value for 7, and was 0.54 eV off on average (8% of the insulator's calculated gap), mostly too low. That missed our marks, but beat predicting no change between like cases. Against 36 measured valence offsets at insulators, HSE06 was 0.73 eV off on average (36% of their size), mostly too low. That missed our marks, but beat predicting no change between like cases. HSE06's isotropic hyperfine couplings were a median of 22% from 9 measured ones. That missed our marks, but beat predicting no change between like cases. For Si₃N₄ on the polar faces of GaN, the HSE06 barrier for holes from amorphous Si₃N₄ into GaN, at its (0001) face, is 0.10 eV (23%) over the median of 4 laboratories' measurements, which span 1.6 eV. For Si₃N₄ on the polar faces of GaN, the HSE06 barrier for holes from GaN into amorphous Si₃N₄, at its (000-1) face, is 0.51 eV (11% of the latter layer's calculated gap) under the median of 2 laboratories' measurements. At the nitride's K centre (a dangling bond on Si with three N behind it), HSE06 had the neutral's spin on that Si, as measured, at 6 of 6 sites, and the measured negative U at 2 of 6 sites (with no value at 1). The mean of its two levels was 1.22 eV too low (27% of the gap). This is no independent check. "}, {"for": ["25%: a dangling bond on Ga, backed by three N, with Al₀.₂₅Ga₀.₇₅N"], "about": "Plane-wave PAW DFT, with waves that fade out about a cutoff of 510 eV and end at 561, the one k-point (¼, ¼, ¼) and 0.01 eV of Gaussian smearing. The meta-GGA r²SCAN and the screened hybrid HSE06 each relaxed all the atoms, at a fixed lattice. The learned potential PET-MAD proposed the forms. Each defect is in its lowest held charge, and a group such as OH is whole unless a note says otherwise. A layer's band edges are calculated apart, in the same functional on a k-mesh, and lined up by the potential at its inner atoms. They are the bulk material's, and lack a thin layer's confinement, though a monolayer's are those of the lone sheet. A crystal's have r²SCAN's shift from spin–orbit coupling, which nothing else has, and a glass's lie in the tails of its bands. Against 10 measured activation energies of H₂'s reaction with dangling bonds and of the H's loss, with zero-point terms, HSE06 was 0.35 eV off on average (16% of their size). That missed our marks, but beat predicting no change between like cases. The others' mean misses were: HISS 0.36 eV (17%), r²SCAN 0.39 eV (18%). At the Si and Ge of a channel, its barriers counted from H₂ in the gas were on average 0.33 eV too low (21%), and its energies to free an H atom 0.48 eV too high (18%). Some of the measured barriers count from H₂ dissolved in the oxide, which could move that first error by 0.1 eV (6%) either way. Those are all in Si, SiGe, SiC or SiO₂, and no other material's, passivant's or step's energy was checked. r²SCAN's anharmonic X–H stretches were on average 2.6% from 12 measured ones, some of them on free surfaces. That failed our check, as it did no better between like cases than predicting no change. Against 10 measured levels of dangling bonds at Si and SiC under SiO₂, HSE06 was 0.58 eV off on average (28% of the gap). That failed our check, as it did no better between like cases than predicting no change. On Si its +1/0 levels were on average 0.31 eV too low (28%), and its 0/−1 levels 0.13 eV too high (12%). On SiC those of a C adatom over a second-layer C, which may not be the measured centre, were 2.01 eV too high (62%). On the hollow site, which was tried afterwards, its +1/0 level was 0.43 eV too low (13%), and its 0/−1 level 0.92 eV too high (28%). Against 46 measured levels of main-group defects in bulk crystals, placed in the middle of such stacks' channels, HSE06 gave a value for 43, and was 0.13 eV off on average (7% of the gap). That missed our marks, but beat predicting no change between like cases. Against 24 measured levels of transition metals placed likewise, HSE06 was 0.18 eV off on average (13% of the gap). That passed our check. Against 9 measured levels in insulators, which are less surely assigned, HSE06 gave a value for 7, and was 0.54 eV off on average (8% of the insulator's calculated gap), mostly too low. That missed our marks, but beat predicting no change between like cases. Against 36 measured valence offsets at insulators, HSE06 was 0.73 eV off on average (36% of their size), mostly too low. That missed our marks, but beat predicting no change between like cases. HSE06's isotropic hyperfine couplings were a median of 22% from 9 measured ones. That missed our marks, but beat predicting no change between like cases. For Si₃N₄ on the polar faces of Al₀.₂₅Ga₀.₇₅N, the HSE06 barrier for holes from Al₀.₂₅Ga₀.₇₅N into amorphous Si₃N₄, at its (0001) face, is 0.83 eV (19% of the latter layer's calculated gap) under one laboratory's measurement. For Si₃N₄ on the polar faces of Al₀.₂₅Ga₀.₇₅N, the HSE06 barrier for electrons from Al₀.₂₅Ga₀.₇₅N into amorphous Si₃N₄, at its (0001) face, is 0.70 eV (94%) over one laboratory's measurement. At the nitride's K centre (a dangling bond on Si with three N behind it), HSE06 had the neutral's spin on that Si, as measured, at 6 of 6 sites, and the measured negative U at 2 of 6 sites (with no value at 1). The mean of its two levels was 1.22 eV too low (27% of the gap). This is no independent check. "}], "members": [{"member": "0%: a dangling bond on Ga, backed by three N, with GaN", "note": "At mid-gap HSE06 has the charge +1 when bare, and 0 with the passivant. At the valence edge the capped site is only metastable, as HSE06 puts it 2.88 eV over the bare defect and a separate proton. The energies given are the capped site's, and no form with the H as a proton beside the bare defect is counted. Bare: In HSE06's charge −1 every held start rebonded, so that the defect left the site at which it was made, or spread into the glass. A level to a charge that stayed includes that rearrangement, which needn't be undone when the carrier returns.", "HSE06": -0.17, "HISS": -0.22, "r²SCAN": -0.42}, {"member": "25%: a dangling bond on Ga, backed by three N, with Al₀.₂₅Ga₀.₇₅N", "note": "At mid-gap HSE06 has the charge +1 when bare, and 0 with the passivant. At the valence edge the capped site is only metastable, as HSE06 puts it 3.43 eV over the bare defect and a separate proton. The energies given are the capped site's, and no form with the H as a proton beside the bare defect is counted. Bare: In HSE06's charge −1 every held start rebonded, so that the defect left the site at which it was made, or spread into the glass. A level to a charge that stayed includes that rearrangement, which needn't be undone when the carrier returns.", "HSE06": -0.19, "HISS": -0.24, "r²SCAN": -0.47}], "agreement": {"margin": 0.05, "all methods": {"on_each_member's_sign": {"agree": 2, "disagree": 0}, "on_each_pair's_order": {"agree": 0, "disagree": 0, "too_close_to_tell": 1}}, "HISS against HSE06": {"on_each_member's_sign": {"agree": 2, "disagree": 0}, "on_each_pair's_order": {"agree": 0, "disagree": 0, "too_close_to_tell": 1}, "mean_difference": -0.05, "mean_absolute_difference_as_percent_of_the_mean_size": 27.8, "mean_absolute_difference_in_changes_between_members_as_percent_of_their_mean_size": null}, "r²SCAN against HSE06": {"on_each_member's_sign": {"agree": 2, "disagree": 0}, "on_each_pair's_order": {"agree": 0, "disagree": 0, "too_close_to_tell": 1}, "mean_difference": -0.265, "mean_absolute_difference_as_percent_of_the_mean_size": 147.2, "mean_absolute_difference_in_changes_between_members_as_percent_of_their_mean_size": null}}}]}